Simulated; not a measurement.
{"formula": "Hg2As3Br", "space_group": "C2/c", "property": "infrared spectrum", "method": {"name": "r²SCAN+rVV10, from the harmonic vibrations at Γ and the Born charges, with the response to a field in r²SCAN", "program": "dft", "known_error": "In our tests of r²SCAN on 200 measured infrared and Raman lines of 41 crystals, half of the frequencies were within 1.6% and nine in ten within 7%, soft ones worst, but no intensity was compared with a measurement."}, "notes": ["By symmetry, the optical modes are 8Ag + 10Bg, seen in Raman spectra alone; and 7Au + 8Bu, seen in infrared spectra alone.", "Only a few kinds of bond are examined in naming a mode's motion, so it may also stretch others.", "The lines are at their harmonic, transverse frequencies. Stability away from Γ wasn't calculated. Intensities are areas, averaged over directions and for a mole of the formula as it's written. A relative one has the largest as 100, and is null where symmetry forbids the line. Brackets give the direction of the field that is absorbed. Only the main shares of the kinetic energy are given.", "The values leave out spin–orbit coupling.", "The remaining notes are on the crystal's structure and ground state.", "Without spin–orbit coupling, a narrow gap in r²SCAN+rVV10 of a compound of Sb, Te, Hg or Tl can be too wide as well as too narrow."], "caution": "Some of these results are doubtful; see the notes after them.", "structure": {"cell": {"a": 8.121, "b": 9.32, "c": 8.171, "beta": 99.25}, "sites": [["Hg", "8f", 0.2213, 0.1321, 0.1538], ["As", "4e", 0, 0.295, 0.25], ["As", "8f", 0.1292, 0.4387, 0.4855], ["Br", "4e", 0, 0.8653, 0.25]], "relaxed_in": "r²SCAN+rVV10", "starting_structure": "a calculated one from the Materials Project"}, "values": {"infrared_active_lines": 15, "strongest_line_cm-1": 71, "its_intensity_km_per_mol": 93.3, "total_intensity_km_per_mol": 393, "highest_polar_longitudinal_frequency_cm-1": 255, "lines": [{"frequency_cm-1": 31, "symmetry": "Bg", "relative_intensity": null, "raman_active": true, "kinetic_energy": "Hg 93%"}, {"frequency_cm-1": 35, "symmetry": "Ag", "relative_intensity": null, "raman_active": true, "kinetic_energy": "Hg 94%"}, {"frequency_cm-1": 39, "symmetry": "Bu (⊥ b)", "relative_intensity": 2, "raman_active": false, "kinetic_energy": "Hg 86%"}, {"frequency_cm-1": 40, "symmetry": "Bg", "relative_intensity": null, "raman_active": true, "kinetic_energy": "Hg 82%"}, {"frequency_cm-1": 45, "symmetry": "Au (∥ b)", "relative_intensity": 0, "raman_active": false, "kinetic_energy": "Hg 97%"}, {"frequency_cm-1": 46, "symmetry": "Ag", "relative_intensity": null, "raman_active": true, "kinetic_energy": "Hg 90%"}, {"frequency_cm-1": 51, "symmetry": "Au (∥ b)", "relative_intensity": 2, "raman_active": false, "kinetic_energy": "Hg 86%"}, {"frequency_cm-1": 57, "symmetry": "Bu (⊥ b)", "relative_intensity": 75, "raman_active": false, "kinetic_energy": "Br 70%, Hg 23%"}, {"frequency_cm-1": 58, "symmetry": "Bg", "relative_intensity": null, "raman_active": true, "kinetic_energy": "Hg 60%, Br 24%, As 16%"}, {"frequency_cm-1": 62, "symmetry": "Bg", "relative_intensity": null, "raman_active": true, "kinetic_energy": "Br 77%, Hg 18%"}, {"frequency_cm-1": 71, "symmetry": "Bu (⊥ b)", "relative_intensity": 100, "raman_active": false, "kinetic_energy": "Br 39%, Hg 31%, As 29%"}, {"frequency_cm-1": 72, "symmetry": "Ag", "relative_intensity": null, "raman_active": true, "kinetic_energy": "Hg 77%, As 20%"}, {"frequency_cm-1": 75, "symmetry": "Au (∥ b)", "relative_intensity": 98, "raman_active": false, "kinetic_energy": "Br 52%, As 30%, Hg 18%"}, {"frequency_cm-1": 76, "symmetry": "Bu (⊥ b)", "relative_intensity": 13, "raman_active": false, "kinetic_energy": "As 76%, Br 17%"}, {"frequency_cm-1": 79, "symmetry": "Bg", "relative_intensity": null, "raman_active": true, "kinetic_energy": "Br 89%"}, {"frequency_cm-1": 84, "symmetry": "Ag", "relative_intensity": null, "raman_active": true, "kinetic_energy": "Br 92%"}, {"frequency_cm-1": 88, "symmetry": "Bu (⊥ b)", "relative_intensity": 41, "raman_active": false, "kinetic_energy": "Br 49%, As 46%"}, {"frequency_cm-1": 94, "symmetry": "Au (∥ b)", "relative_intensity": 18, "raman_active": false, "kinetic_energy": "As 63%, Br 35%"}, {"frequency_cm-1": 111, "symmetry": "Bg", "relative_intensity": null, "raman_active": true, "kinetic_energy": "As 92%"}, {"frequency_cm-1": 158, "symmetry": "Au (∥ b)", "relative_intensity": 0, "raman_active": false, "kinetic_energy": "As 90%"}, {"frequency_cm-1": 181, "symmetry": "Ag", "relative_intensity": null, "raman_active": true, "kinetic_energy": "As 92%"}, {"frequency_cm-1": 193, "symmetry": "Bu (⊥ b)", "relative_intensity": 1, "raman_active": false, "kinetic_energy": "As 93%", "motion": "stretches Hg–As"}, {"frequency_cm-1": 205, "symmetry": "Au (∥ b)", "relative_intensity": 19, "raman_active": false, "kinetic_energy": "As 70%, Hg 30%", "motion": "stretches Hg–As"}, {"frequency_cm-1": 209, "symmetry": "Bg", "relative_intensity": null, "raman_active": true, "kinetic_energy": "As 96%", "motion": "stretches Hg–As"}, {"frequency_cm-1": 217, "symmetry": "Ag", "relative_intensity": null, "raman_active": true, "kinetic_energy": "As 76%, Hg 24%", "motion": "stretches Hg–As"}, {"frequency_cm-1": 219, "symmetry": "Bu (⊥ b)", "relative_intensity": 41, "raman_active": false, "kinetic_energy": "As 72%, Hg 27%", "motion": "stretches Hg–As"}, {"frequency_cm-1": 224, "symmetry": "Bg", "relative_intensity": null, "raman_active": true, "kinetic_energy": "As 75%, Hg 25%", "motion": "stretches Hg–As"}, {"frequency_cm-1": 240, "symmetry": "Ag", "relative_intensity": null, "raman_active": true, "kinetic_energy": "As 98%", "motion": "stretches As–As"}, {"frequency_cm-1": 245, "symmetry": "Au (∥ b)", "relative_intensity": 1, "raman_active": false, "kinetic_energy": "As 98%", "motion": "stretches As–As"}, {"frequency_cm-1": 254, "symmetry": "Bu (⊥ b)", "relative_intensity": 8, "raman_active": false, "kinetic_energy": "As 100%", "motion": "stretches As–As"}, {"frequency_cm-1": 254, "symmetry": "Bg", "relative_intensity": null, "raman_active": true, "kinetic_energy": "As 100%", "motion": "stretches As–As"}, {"frequency_cm-1": 261, "symmetry": "Bg", "relative_intensity": null, "raman_active": true, "kinetic_energy": "As 100%", "motion": "stretches As–As"}, {"frequency_cm-1": 263, "symmetry": "Ag", "relative_intensity": null, "raman_active": true, "kinetic_energy": "As 100%", "motion": "stretches As–As"}]}, "ground_state": {"method": "r²SCAN+rVV10", "program": "dft", "energy_above_hull_meV_per_atom": 0, "magnetic_order": "none"}, "notes_on_the_results": {"notes": ["The second strongest line, at 75 cm⁻¹, is 98% as strong as the strongest, so a small error could make them change places.", "The Born charges, as means over directions and each element's atoms, are 1.93 for Hg, −0.45 for As and −2.50 for Br. A line's dipole needn't follow from the mean Born charges, since their principal values run from 1.46 to 2.60 for Hg, from −1.19 to 0.16 for As and from −2.89 to −1.97 for Br.", "The remaining notes are on the crystal's structure and ground state.", "Learned potentials relaxed some other structures of this formula and put them higher, and DFT didn't calculate them, so one may still be lower."]}, "run_times": {"this_property": ["r²SCAN+rVV10 finite-difference Γ-point phonons with their ground state (12 atoms, 75 k-points): 90 s on 16 vCPUs (AMD EPYC).", "r²SCAN DFPT permittivity and Born charges with their ground state (12 atoms, 75 k-points, further k-points of its own for the field's response): 1.8 min on 16 vCPUs (AMD EPYC).", "Together these used 53 vCPU-minutes."]}}